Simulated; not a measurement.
{"formula": "Sr2Cu2HfS5", "space_group": "C2/m", "property": "spin–orbit splittings at the band edges", "method": {"name": "r²SCAN with spin–orbit coupling", "program": "dft", "known_error": "In our tests on 11 semiconductors with no atom heavier than tellurium, r²SCAN's split-off energies were typically 5% under the measured ones (in Carrier and Wei, arXiv:cond-mat/0403409), while its gaps are usually too narrow, and its spin splittings have had only one test against measurement (Sakano et al., arXiv:1205.3005)."}, "notes": ["The bands, and so the gap, were made self-consistent with spin–orbit coupling, with no atom moved.", "The crystal has an inversion, which with time reversal keeps every level twofold, so no band's spins are split.", "Coordinates of k are in the reciprocal axes of the conventional cell.", "The remaining notes are on the crystal's structure and ground state.", "r²SCAN puts Cu's and Ag's filled d levels too high, so such a compound's gap is typically 0.6 to 1.1 eV too narrow, and can close."], "structure": {"cell": {"a": 13.05, "b": 3.863, "c": 9.147, "beta": 116.62}, "sites": [["Sr", "4i", 0.1737, 0, 0.7039], ["Cu", "4i", 0.4434, 0, 0.7055], ["Hf", "2a", 0, 0, 0], ["S", "2d", 0, 0.5, 0.5], ["S", "4i", 0.1532, 0, 0.2974], ["S", "4i", 0.3863, 0, 0.0558]], "relaxed_in": "r²SCAN", "starting_structure": "a calculated one, made by putting other elements into a structure from the Materials Project or the Crystallography Open Database and relaxing it with the learned potential PET-OMat"}, "values": {"r²SCAN_gap_without_the_coupling_eV": 0.4, "r²SCAN_gap_with_the_coupling_eV": 0.4, "valence_top_at": "Γ", "conduction_bottom_at": "zone-boundary point k = (1, 0, 0)", "valence_spin_splitting_meV": 0, "valence_spin_splitting_coefficient_α_eV_Å": 0, "conduction_spin_splitting_meV": 0, "conduction_spin_splitting_coefficient_α_eV_Å": 0}, "ground_state": {"method": "r²SCAN", "program": "dft", "energy_above_hull_meV_per_atom": 0, "magnetic_order": "none"}, "notes_on_the_results": {"notes": ["Without the coupling, neither edge is a threefold level that lies clear of the other bands, so no split-off energy is given."]}, "run_times": {"this_property": ["r²SCAN+SOC single point with band energies (10 atoms, 81 k-points, with a search for the band edges over many further k-points): 16 s on 16 vCPUs (AMD EPYC)."]}}